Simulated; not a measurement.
{"formula": "Ca2SnTe3", "space_group": "Immm", "property": "Seebeck coefficient against doping and temperature", "of": {"carriers": "electrons"}, "method": {"name": "Boltzmann equation at a constant relaxation time, on HSE06's bands with spin–orbit coupling, as our own script fitted them to its levels and r²SCAN's", "program": "The DFT code and BoltzTraP2 26.3.1", "known_error": "In our only tests with gaps over 1 eV in r²SCAN, on three oxides and TiCoSb, whose gaps reach 2.2 eV, it fell short of all 14 measured coefficients, typically by a third."}, "notes": ["BoltzTraP2 interpolated the bands from 583 k-points that symmetry leaves distinct, and misses further points near the edges by about 1 meV.", "Each mass is that of one parabolic band with as many electrons and the same conductivity or Seebeck coefficient.", "While one sign of carrier conducts, the coefficient depends on how the relaxation time changes with energy, and not on its length. The second set of values has scattering in proportion to the density of states, which in doped crystals missed measurements by more, nearly always falling short, and sometimes had the wrong sign.", "The highest power factor is sought among the dopings of 10¹⁷ to 10²¹ per cm³ that give the coefficient the carriers' own sign, and leave the Fermi level within 0.5 eV of the gap.", "Doping only moves the Fermi level in the static crystal's bands, which is crude at 10²¹ per cm³. Phonon drag and polarons are left out, and whether the crystal can be so doped or so heated isn't calculated.", "The remaining notes are on the crystal's structure and ground state.", "The gap in r²SCAN+rVV10 is typically 20 to 30% too narrow, by our tests."], "caution": "Some of these results are doubtful; see the notes after them.", "values": {"net_doping_per_cm3": [1e+18, 1e+19, 1e+20, 1e+21], "seebeck_coefficient_microvolt_per_K": {"300 K": [-500, -306, -132, -23], "600 K": [-596, -399, -209, -44], "900 K": [-642, -444, -249, -61]}, "seebeck_coefficient_with_scattering_by_density_of_states_microvolt_per_K": {"300 K": [-429, -240, -89, -44], "600 K": [-538, -342, -163, -65], "900 K": [-605, -408, -221, -74]}, "seebeck_coefficient_by_axis_microvolt_per_K": {"a": {"300 K": [-474, -281, -115, 25], "600 K": [-556, -359, -166, 12], "900 K": [-593, -395, -199, -55]}, "b": {"300 K": [-501, -307, -132, -24], "600 K": [-597, -400, -210, -45], "900 K": [-643, -445, -250, -61]}, "c": {"300 K": [-464, -279, -177, 15], "600 K": [-606, -410, -222, -6], "900 K": [-640, -442, -244, -60]}}, "conductivity_over_relaxation_time_1e18_per_ohm_m_s": {"300 K": [0.19, 1.9, 18, 140], "600 K": [0.18, 1.8, 17, 130], "900 K": [0.16, 1.6, 16, 130]}, "conductivity_over_relaxation_time_by_axis_1e18_per_ohm_m_s": {"a": {"300 K": [0.019, 0.18, 1.5, 3.3], "600 K": [0.013, 0.13, 1.2, 3.3], "900 K": [0.0099, 0.098, 0.89, 3.5]}, "b": {"300 K": [0.56, 5.6, 53, 410], "600 K": [0.51, 5.1, 50, 400], "900 K": [0.47, 4.7, 46, 380]}, "c": {"300 K": [0.0047, 0.043, 0.36, 2.7], "600 K": [0.0042, 0.042, 0.42, 2.5], "900 K": [0.0039, 0.039, 0.39, 2.5]}}, "undoped_seebeck_coefficient_microvolt_per_K": {"900 K": -313}, "undoped_seebeck_coefficient_with_scattering_by_density_of_states_microvolt_per_K": {"900 K": -563}, "undoped_seebeck_coefficient_by_axis_microvolt_per_K": {"a": {"900 K": -219}, "b": {"900 K": -326}, "c": {"900 K": 353}}, "undoped_conductivity_over_relaxation_time_1e18_per_ohm_m_s": {"900 K": 0.0035}, "undoped_conductivity_over_relaxation_time_by_axis_1e18_per_ohm_m_s": {"a": {"900 K": 0.00022}, "b": {"900 K": 0.01}, "c": {"900 K": 0.00017}}, "undoped_carriers_of_each_sign_per_cm3": {"900 K": 1.4e+16}, "fermi_level_above_the_conduction_band_bottom_eV": {"300 K": [-0.08, -0.02, 0.07, 0.29], "600 K": [-0.23, -0.1, 0.03, 0.29], "900 K": [-0.39, -0.21, -0.02, 0.3]}, "conductivity_mass_in_electron_masses": {"300 K": [0.14, 0.15, 0.15, 0.2], "600 K": [0.16, 0.16, 0.17, 0.21], "900 K": [0.17, 0.17, 0.18, 0.22]}, "seebeck_mass_in_electron_masses": {"300 K": [1.1, 1.1, 1.1, 0.76], "600 K": [1.1, 1.1, 1.1, 0.74], "900 K": [1.1, 1.1, 1.0, 0.69]}, "highest_power_factor_over_relaxation_time_1e10_W_per_m_K2_s": {"300 K": 32, "600 K": 82, "900 K": 120}, "doping_at_that_power_factor_per_cm3": {"300 K": 1e+20, "600 K": 2e+20, "900 K": 3e+20}, "seebeck_coefficient_at_that_power_factor_microvolt_per_K": {"300 K": -134, "600 K": -150, "900 K": -171}, "gap_of_these_bands_eV": 1.51}, "structure": {"cell": {"a": 4.493, "b": 6.347, "c": 13.545}, "sites": [["Ca", "4i", 0, 0, 0.3342], ["Sn", "2a", 0, 0, 0], ["Te", "2d", 0.5, 0, 0.5], ["Te", "4j", 0.5, 0, 0.1673]], "relaxed_in": "r²SCAN+rVV10", "starting_structure": "a calculated one from the Alexandria database"}, "ground_state": {"method": "r²SCAN+rVV10", "program": "dft", "energy_above_hull_meV_per_atom": 27, "magnetic_order": "none"}, "notes_on_the_results": {"notes": ["The bands are r²SCAN's, corrected by a fit to HSE06's own levels at 43 k-points. Near the edges the fit misses a point that is left out of it by about 3 meV, on average.", "The bands have a gap of 1.51 eV, against a gap of 1.27 eV in r²SCAN with spin–orbit coupling.", "Within 0.3 eV of their bottom, the conduction bands have minima at the zone-boundary point k = (0.5, 0.5, 0) (2 valleys), at the zone-boundary point k = (0, 0.5, 0.5) (2 valleys, 0.08 eV higher) and at a point near k = (0.18, 0.51, 0) (4 valleys, 0.14 eV higher). Here k is in the reciprocal axes of the conventional cell. Valleys with a barrier of under 15 meV between them count as one.", "The undoped values hang on the gap, and the coefficient above all on the assumption that electrons and holes have the same relaxation time. At 900 K they hold only for a perfect crystal, since a real one's defects can outnumber so few carriers. At 300 and 600 K the gap is too wide for the sums to give them.", "The values without an axis are for grains of all orientations side by side. It can conduct under 5% as well along a and along c as it does at best, so the coefficient there is of little use."]}, "run_times": {"this_property": ["r²SCAN single point, 2 runs (6 atoms): 6 s (48 k-points) and 12 s (192 k-points) on 4 vCPUs (AMD EPYC).", "r²SCAN single point with band energies, 4 runs (6 atoms, 48 k-points): from 9 s (bands at 55 k-points) to 14 s (bands at 78 k-points) on 4 vCPUs (AMD EPYC), summing to 42 s.", "r²SCAN+SOC single point with band energies, 7 runs (6 atoms, 48 k-points): from 19 s (bands at 42 k-points) to 44 s (bands at 133 k-points) on 16 vCPUs (Intel Xeon), summing to 2.9 min.", "r²SCAN+SOC single point with band energies, 2 runs (6 atoms, 48 k-points): 13 s (bands at 9 k-points) and 29 s (bands at 11 k-points) on 4 vCPUs (Intel Xeon).", "Gaussian-process model of a hybrid's correction to the bands, 3 runs: 1 s each on 4 vCPUs (Intel Xeon), summing to 3 s.", "HSE06+SOC single point with band energies, 2 runs (6 atoms, 32 k-points, light settings): 78 s (bands at 14 k-points) and 2.0 min (bands at 18 k-points) on 16 vCPUs (Intel Xeon).", "BoltzTraP2, band interpolation and Boltzmann transport (6 atoms, 6 bands, 583 irreducible k-points): 14 s on 4 vCPUs (Intel Xeon).", "BoltzTraP2, band interpolation and search for valleys (6 atoms, 6 bands, 583 irreducible k-points): 12 s on 4 vCPUs (Intel Xeon).", "Together these used 1.8 vCPU-hours."]}}